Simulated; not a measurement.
{"formula": "ZrTi2Pt4Sb4", "space_group": "I-42m", "property": "Mössbauer parameters", "of": {"nucleus": "121Sb"}, "method": {"name": "r²SCAN", "program": "dft", "known_error": "In our tests its isomer shifts missed 16 measured ones by 0.5 mm/s on average, and its quadrupole couplings missed 83 measured ones of various elements, three of them Sb's, by 10% in the median."}, "notes": ["The parameters are for atoms at rest. Velocities are for the γ ray of 37.13 keV. The coupling is eQVzz, for the ground level's tabulated quadrupole moment Q of −543 mb (Stone, IAEA, INDC(NDS)-0833, 2021). A site's number counts its element's sites in the structure's order.", "The isomer shift is against InSb, from the density at the nucleus by a straight line that is fitted to the measured shifts of 16 sites. In our tests that line put InSb itself at +0.47 mm/s, and not at zero. How well it ranks similar crystals hasn't been tested.", "Spin–orbit coupling is left out, which can move the gradients at and beside Pt and Sb. In our tests it moved some heavy elements' by next to nothing, and Bi's in Bi₂Se₃ by over half.", "Where the asymmetry is near 1, the signs and Vzz's axis say little.", "The remaining notes are on the crystal's structure and ground state.", "With spin–orbit coupling a gap in r²SCAN is usually too narrow, so it needn't be nearer the real one than the gap without."], "caution": "The crystal's structure or ground state is in some doubt; see the notes after the results.", "structure": {"cell": {"a": 6.278, "c": 12.281}, "sites": [["Zr", "2a", 0, 0, 0], ["Ti", "4d", 0, 0.5, 0.25], ["Pt", "8i", 0.2372, 0.2372, 0.1345], ["Sb", "4c", 0, 0.5, 0], ["Sb", "4e", 0, 0, 0.266]], "relaxed_in": "r²SCAN", "starting_structure": "a calculated one from the Open Quantum Materials Database"}, "values": {"sites": {"Sb1": {"isomer_shift_mm_per_s": 1.63, "quadrupole_coupling_mm_per_s": 2.38, "Vzz_1e21_V_per_m2": -5.44, "asymmetry": 0.57, "Vzz_axis": "at right angles to c"}, "Sb2": {"isomer_shift_mm_per_s": 1.97, "quadrupole_coupling_mm_per_s": 4.3, "Vzz_1e21_V_per_m2": -9.81, "asymmetry": 0.88, "Vzz_axis": "at right angles to c"}}, "mean_isomer_shift_mm_per_s": 1.8}, "ground_state": {"method": "r²SCAN", "program": "dft", "energy_above_hull_meV_per_atom": 11, "magnetic_order": "none"}, "notes_on_the_results": {"notes": ["By Löwdin's projections, Sb1's valence shell holds 1.63 s and 3.73 p electrons, of which the p orbital along the axis of Vzz holds 1.26 electrons, and the two across it 1.24 each on average; Sb2's valence shell holds 1.61 s and 3.64 p electrons, of which the p orbital along the axis of Vzz holds 1.28 electrons, and the two across it 1.18 each on average. These counts move charge from anions to cations, so they compare only between sites with like neighbours, and to about 0.03 electron. In our tests an imbalance of under 0.2 electron followed the gradient poorly. In a few test crystals an s electron was worth about −19 mm/s of shift, and a p electron +1.", "The remaining notes are on the crystal's structure and ground state.", "Without spin–orbit coupling, a narrow gap in r²SCAN of a compound of Sb, Te, Hg or Tl can be too wide as well as too narrow."]}, "run_times": {"this_property": ["r²SCAN single point with electric field gradients (11 atoms, 147 k-points): 22 s on 4 vCPUs (AMD EPYC).", "r²SCAN single point (11 atoms, 147 k-points): 26 s on 4 vCPUs (AMD EPYC).", "Together these used 3.2 vCPU-minutes."]}}